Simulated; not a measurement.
{"material": "amorphous SiO₂/largely crystalline HfO₂ with an oxide layer of Ca, at 3.6×10¹⁴ cations/cm²", "family": "thinner and thicker dipole layers between amorphous silica and largely crystalline hafnia", "design": {"dopant": "Ca", "codopant": null, "share": 50, "cations": 4}, "added_cations_1e14_per_cm2": {"Ca": 3.63}, "method": "Learned potentials made this structure. NEP89 quenched the two films, and PET-MAD relaxed them, and then, with every mass set to 25 u, melted the middle of the stack at 5000 K, held it at 3200 K for 4.5 ps, cooled it to 1400 K in 9 ps and then to 100 K, and relaxed it. r²SCAN at 500 eV (PAW, Γ point, dipole correction) then relaxed it for up to 12 steps, towards 0.12 eV/Å. Atoms tagged 0 stayed where the potentials put them, and those tagged 2 moved as one body. The undoped stacks' and crystalline oxides' values were calculated beforehand in the DFT code, with the same PAW files. A threshold shift is the vacuum step of a blank, which is the same stack with a layer of HfO₂, less this stack's. The blank's layer has as many cations as this one. What HSE06 adds to the blank is taken from a blank with eight. No cell was tested for whether bonds still join the silica to the hafnia.", "check_against_measurements": "At this dose the method failed its check. With La, Al and Y, mean shifts from the blank were 0.165 V off, where predicting no shift gives 0.166, though the three came out in the measured order. From the stack with no layer, which wasn't the check's zero, they were 0.05 V off. The measured values were interpolated or scaled from other doses, and the other elements and quantities are unchecked at this one. No measured shift was compared for Ca.", "limits": "There is no silicon channel, gate metal or fixed charge, and the layer was put at the interface by hand. The potentials have no explicit long-range electrostatics. PET-MAD's energies favour large dipoles more than r²SCAN's do, so it probably exaggerates differences between layers. The slab's free faces can set its gap. The melt's height is fixed by an assumed volume for each oxide, which the added thickness mostly repeats.", "note": "This is one small glass. Its step scatters from glass to glass by 0.6 to 1.2 V, depending on the layer, so only the mean of many is a prediction. A state's shares are as the DFT code divides it among the atoms, and another division would give other shares.", "zero_of_the_shifts": "The blank only adds HfO₂ to HfO₂, which should shift nothing, yet its vacuum step lies 0.21 ± 0.05 V from that of the stack with no layer, for an unknown cause. So the zero of these shifts is unsure by about that much, and those from the blank were mostly more negative than the measured ones.", "threshold_shift_of_all_cells_V": {"mean": -0.455, "standard_error": 0.08, "cells": 128, "mean_from_the_stack_with_no_layer": -0.241}, "r2SCAN": {"vacuum_step_hafnia_less_silica_eV": -1.241, "slab_gap_eV": 4.138, "highest_filled_state_shares": {"O": 0.92, "Si": 0.04, "Hf": 0.01, "Ca": 0.03}, "lowest_empty_state_shares": {"O": 0.4, "Si": 0.0, "Hf": 0.6, "Ca": 0.0}, "threshold_shift_V": -0.634, "largest_force_left_eV_per_angstrom": 0.38, "dopants": {"Ca": {"effective_coordination_number": 4.83, "oxygen_bond_angstrom": 2.361, "share_of_its_oxygens_on_Si": 0.5, "share_of_its_oxygens_on_Hf": 0.72}}, "Si_O_Si_bridges": 40, "oxygens_on_one_Si": 16, "O_O_bonds": 0}, "structure_from_the_learned_potentials": {"cell_angstrom": [10.5, 10.5, 28.0], "elements": "O Si Si Si O O O Si O O O Si Si O Si O Si Si Si O Si O O Si O O O Si Si O O O O O Si O O Si O O Si O O O O Si O O Si O O O O Si O Si O O O Si Si O O Si O O O O O O O O Hf O O Hf O O O O Hf O O Hf Hf O Hf O O O Hf O Hf O O O O O Hf O Hf O O O Hf O O Hf O O Hf Hf O O Hf O O O O Hf Hf O O O O Hf O Hf O O Hf O O O Hf O O O Hf O Hf O O Hf O O Ca O O Ca Ca Ca", "tags": "11100011111001000110111001011001110001011000001100101011000001110010000121212211121221122211111221212111221211112122221122111122221211222222112111111111", "positions_angstrom": [[5.254, 2.136, 12.015], [4.61, 3.573, 11.723], [6.528, 7.17, 9.399], [1.159, 3.825, 6.236], [6.919, 7.622, 6.252], [6.469, 1.469, 6.473], [10.297, 4.126, 10.175], [10.217, 4.631, 11.763], [1.576, 1.698, 14.911], [7.488, 0.831, 11.451], [3.073, 8.741, 11.126], [8.874, 3.632, 6.562], [10.361, 4.846, 8.737], [8.781, 1.278, 14.239], [3.841, 4.795, 6.04], [1.033, 4.197, 7.823], [7.846, 0.888, 7.151], [8.101, 1.497, 10.11], [4.381, 9.248, 10.291], [4.77, 3.497, 5.641], [7.338, 4.518, 10.94], [0.077, 3.5, 12.871], [7.56, 0.156, 16.336], [8.081, 8.376, 7.136], [1.217, 0.791, 8.473], [8.523, 4.665, 12.03], [1.856, 8.238, 7.654], [5.689, 8.633, 17.768], [0.36, 0.086, 9.617], [8.982, 2.022, 6.855], [10.392, 9.069, 9.106], [5.937, 4.529, 11.754], [5.452, 8.024, 10.253], [7.994, 9.047, 14.264], [2.26, 1.358, 7.37], [3.602, 4.779, 7.639], [3.718, 9.927, 8.864], [2.187, 9.797, 11.974], [2.317, 4.683, 5.448], [7.658, 3.081, 10.145], [6.023, 0.756, 12.194], [7.567, 8.204, 8.695], [1.594, 2.268, 6.222], [10.159, 4.002, 5.61], [4.715, 6.122, 5.718], [6.066, 3.047, 6.524], [3.538, 3.786, 12.9], [5.155, 10.29, 11.232], [0.318, 7.854, 8.129], [0.245, 6.421, 8.903], [9.697, 1.098, 10.23], [8.157, 9.908, 6.595], [9.224, 7.531, 16.702], [4.162, 3.597, 8.582], [2.998, 0.206, 13.031], [7.756, 0.107, 14.659], [7.372, 3.883, 6.0], [3.384, 2.216, 8.183], [7.768, 0.681, 8.736], [3.17, 9.232, 7.487], [5.41, 7.195, 6.728], [4.037, 3.774, 10.187], [7.29, 5.905, 10.067], [2.802, 6.867, 15.595], [5.585, 6.609, 8.243], [2.811, 0.039, 6.594], [1.34, 0.186, 10.907], [9.612, 7.793, 7.008], [8.996, 4.578, 7.884], [4.389, 8.449, 6.796], [5.712, 3.369, 8.096], [6.314, 0.467, 13.789], [4.184, 10.48, 22.124], [10.15, 0.208, 17.58], [5.656, 10.481, 20.739], [3.386, 10.371, 18.433], [2.892, 8.738, 22.496], [8.177, 6.98, 20.544], [6.513, 7.408, 17.029], [1.829, 8.736, 18.883], [2.061, 10.026, 14.752], [8.18, 3.48, 20.546], [6.892, 8.975, 18.85], [4.184, 3.481, 22.126], [6.768, 5.234, 21.03], [4.324, 5.042, 18.39], [8.341, 3.667, 18.346], [5.651, 6.982, 20.736], [0.085, 1.73, 22.547], [0.085, 8.732, 22.549], [0.814, 1.789, 16.928], [9.454, 5.335, 18.439], [3.084, 3.45, 18.467], [9.69, 2.841, 17.128], [1.834, 5.177, 18.977], [2.931, 10.482, 20.538], [5.332, 8.73, 22.552], [1.736, 7.16, 16.839], [9.436, 3.48, 22.127], [7.062, 3.614, 16.786], [1.518, 5.235, 21.025], [4.223, 1.743, 18.332], [1.011, 9.282, 12.96], [2.277, 5.583, 14.754], [1.521, 1.733, 21.023], [0.4, 6.984, 20.734], [2.033, 3.448, 16.756], [6.771, 1.731, 21.032], [7.382, 1.704, 18.817], [4.367, 8.316, 18.669], [8.02, 7.255, 15.139], [8.364, 6.919, 18.456], [5.656, 3.482, 20.739], [6.923, 5.329, 18.746], [1.52, 8.733, 21.022], [0.405, 10.482, 20.733], [0.083, 5.232, 22.549], [5.33, 5.232, 22.552], [5.071, 9.989, 17.124], [0.374, 8.76, 17.343], [9.434, 6.982, 22.126], [8.182, 10.475, 20.546], [4.501, 3.694, 15.806], [9.43, 8.684, 18.836], [1.683, 1.762, 18.83], [8.332, 10.474, 18.329], [2.929, 3.483, 20.542], [9.439, 10.479, 22.125], [8.142, 5.234, 22.5], [8.145, 1.733, 22.501], [2.807, 3.628, 14.777], [2.889, 5.237, 22.496], [6.757, 5.688, 15.106], [2.237, 10.419, 16.822], [6.77, 8.731, 21.029], [2.924, 6.991, 20.54], [0.404, 3.484, 20.734], [2.892, 1.734, 22.495], [4.181, 6.983, 22.124], [5.333, 1.731, 22.552], [3.012, 6.702, 18.445], [4.104, 6.573, 16.48], [8.142, 8.731, 22.502], [5.742, 5.178, 16.76], [2.919, 8.181, 14.694], [9.321, 6.122, 14.358], [5.826, 1.695, 16.734], [0.426, 6.02, 11.856], [0.388, 9.229, 15.396], [0.641, 7.135, 13.612], [10.485, 1.323, 12.824], [8.552, 4.008, 14.4]]}, "structure_after_r2SCAN": {"cell_angstrom": [10.5, 10.5, 28.0], "elements": "O Si Si Si O O O Si O O O Si Si O Si O Si Si Si O Si O O Si O O O Si Si O O O O O Si O O Si O O Si O O O O Si O O Si O O O O Si O Si O O O Si Si O O Si O O O O O O O O Hf O O Hf O O O O Hf O O Hf Hf O Hf O O O Hf O Hf O O O O O Hf O Hf O O O Hf O O Hf O O Hf Hf O O Hf O O O O Hf Hf O O O O Hf O Hf O O Hf O O O Hf O O O Hf O Hf O O Hf O O Ca O O Ca Ca Ca", "tags": "11100011111001000110111001011001110001011000001100101011000001110010000121212211121221122211111221212111221211112122221122111122221211222222112111111111", "positions_angstrom": [[4.975, 2.096, 11.703], [4.554, 3.634, 11.666], [6.528, 7.153, 9.411], [1.159, 3.825, 6.236], [6.919, 7.622, 6.252], [6.469, 1.469, 6.473], [10.365, 4.107, 10.165], [10.286, 4.62, 11.745], [1.099, 1.624, 14.585], [7.362, 0.926, 11.419], [2.978, 8.718, 11.081], [8.874, 3.632, 6.562], [10.361, 4.846, 8.737], [8.553, 1.268, 14.135], [3.841, 4.795, 6.04], [1.033, 4.197, 7.823], [7.846, 0.888, 7.151], [8.07, 1.505, 10.087], [4.32, 9.186, 10.277], [4.77, 3.497, 5.641], [7.386, 4.451, 10.946], [0.487, 3.563, 12.792], [7.086, 0.137, 16.086], [8.081, 8.376, 7.136], [1.217, 0.791, 8.473], [8.614, 4.358, 12.025], [1.856, 8.238, 7.654], [5.134, 8.662, 17.404], [0.364, 0.093, 9.609], [8.982, 2.022, 6.855], [10.392, 9.069, 9.106], [6.02, 4.38, 11.832], [5.407, 7.968, 10.255], [7.573, 9.131, 13.936], [2.26, 1.358, 7.37], [3.602, 4.779, 7.639], [3.718, 9.927, 8.864], [2.107, 9.831, 11.888], [2.317, 4.683, 5.448], [7.673, 3.089, 10.034], [5.846, 0.827, 12.066], [7.567, 8.204, 8.695], [1.594, 2.268, 6.222], [10.159, 4.002, 5.61], [4.715, 6.122, 5.718], [6.066, 3.047, 6.524], [3.478, 3.882, 12.814], [5.118, 10.199, 11.214], [0.318, 7.854, 8.129], [0.245, 6.421, 8.903], [9.655, 1.044, 10.268], [8.157, 9.908, 6.595], [8.622, 7.592, 16.337], [4.162, 3.597, 8.582], [2.929, 0.1, 13.034], [7.441, 0.163, 14.47], [7.372, 3.883, 6.0], [3.384, 2.216, 8.183], [7.768, 0.681, 8.736], [3.17, 9.232, 7.487], [5.41, 7.195, 6.728], [4.049, 3.964, 10.142], [7.282, 5.897, 10.154], [2.234, 6.828, 15.258], [5.585, 6.609, 8.243], [2.811, 0.039, 6.594], [1.442, 0.319, 10.796], [9.612, 7.793, 7.008], [8.996, 4.578, 7.884], [4.389, 8.449, 6.796], [5.712, 3.369, 8.096], [6.033, 0.7, 13.683], [3.617, 10.498, 21.759], [9.621, 0.225, 17.294], [5.089, 10.499, 20.374], [2.87, 10.372, 18.121], [2.324, 8.756, 22.132], [7.609, 6.997, 20.18], [5.952, 7.451, 16.673], [1.274, 8.738, 18.538], [1.671, 10.03, 14.569], [7.612, 3.498, 20.181], [6.317, 9.015, 18.497], [3.617, 3.498, 21.762], [6.201, 5.251, 20.666], [3.755, 5.074, 18.118], [7.77, 3.671, 17.998], [5.084, 7.0, 20.372], [-0.482, 1.748, 22.182], [-0.483, 8.75, 22.185], [0.213, 1.817, 16.558], [8.874, 5.352, 18.036], [2.505, 3.468, 18.039], [9.102, 2.896, 16.719], [1.261, 5.193, 18.598], [2.364, 10.499, 20.174], [4.765, 8.747, 22.187], [1.168, 7.171, 16.487], [8.869, 3.498, 21.762], [6.528, 3.596, 16.393], [0.95, 5.253, 20.66], [3.656, 1.739, 17.992], [0.728, 9.474, 12.693], [1.678, 5.573, 14.425], [0.954, 1.75, 20.659], [-0.167, 7.002, 20.369], [1.408, 3.472, 16.335], [6.204, 1.748, 20.667], [6.824, 1.729, 18.472], [3.823, 8.339, 18.317], [7.356, 7.338, 14.822], [7.782, 6.924, 18.089], [5.089, 3.5, 20.375], [6.359, 5.307, 18.388], [0.953, 8.751, 20.658], [-0.162, 10.5, 20.369], [-0.485, 5.25, 22.185], [4.762, 5.25, 22.188], [4.505, 9.994, 16.725], [-0.186, 8.774, 17.025], [8.867, 6.999, 21.762], [7.615, 10.492, 20.182], [3.873, 3.665, 15.653], [8.872, 8.669, 18.509], [1.072, 1.869, 18.455], [7.807, 10.484, 18.041], [2.362, 3.501, 20.178], [8.872, 10.496, 21.761], [7.575, 5.251, 22.136], [7.578, 1.751, 22.137], [2.135, 3.634, 14.324], [2.322, 5.255, 22.131], [6.155, 5.701, 14.824], [1.683, 10.442, 16.567], [6.202, 8.749, 20.665], [2.357, 7.008, 20.176], [-0.164, 3.501, 20.37], [2.325, 1.752, 22.131], [3.614, 7.001, 21.76], [4.765, 1.748, 22.188], [2.446, 6.71, 18.104], [3.531, 6.54, 16.153], [7.575, 8.748, 22.138], [5.104, 5.105, 16.441], [2.398, 8.132, 14.367], [8.653, 6.222, 14.034], [5.255, 1.687, 16.336], [0.185, 6.126, 11.812], [-0.09, 9.25, 15.078], [-0.058, 7.442, 13.432], [10.209, 1.359, 12.674], [7.864, 4.126, 14.436]]}, "run_times": ["melt and quench of 2 cells with the learned potential PET-MAD, 64 runs (152 atoms): 1,801 to 5,402 s each on 4 vCPUs (AMD EPYC, Intel Xeon).", "r²SCAN relaxation, 128 runs (152 atoms): 85 to 883 s each on 16 vCPUs (AMD EPYC, Intel Xeon).", "HSE06 single point, 4 runs (152 atoms): 352 to 643 s each on 16 vCPUs (AMD EPYC, Intel Xeon)."]}